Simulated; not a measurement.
{"formula": "LaPu2O6", "space_group": "Cm", "property": "orbital make-up of the electronic states", "method": {"name": "r²SCAN+U (U = 1 eV on Pu), with Löwdin's projections of the states", "program": "dft", "known_error": "We haven't tested it with a U on an f shell, and without a U another choice of orbitals often changes a share by 10 to 60% of itself, and typically moves a centre by 0.1 eV, or by 0.3 for an early metal's d and 0.7 for a metal's p."}, "notes": ["The DFT code projects the states on free atoms' orbitals, made orthogonal by Löwdin's method, and our own script averages over energy, so counts and shares are approximate.", "A shell's centre is the mean energy of the middle 80% of its filled states, over all its element's atoms, and its marks are the means around their 10% and 90% points. Its count includes its share of the bonds, so a formally empty shell has one too.", "What a shell has below the lowest energy that is counted, as in the 2s bands of N, O and F, is left out, so its count can be short.", "Energies are from the valence-band top, and states are counted down to −12 eV. A shell may have gaps between its marks, so its centre is a mean and needn't be a level. Weight in a distant band can pull a mark far out, and the centre too.", "The U lowers the filled states of the shell that it acts on and raises the empty ones, so these figures depend on its size.", "In reality the 5f states of Pu are much changed by spin–orbit coupling and by correlation, which are left out, so their figures are only a rough guide.", "The shares of the highest filled and the lowest empty state are means over any states that are degenerate with them. Those within 0.3 eV can differ, since a flatter band nearby can outweigh that state.", "The rest of the states lies in shells that aren't named, such as most elements' outer s, or in no orbital, as between the atoms. Most metals' empty p shells aren't projected on, so their neighbours' counts and shares take in part of that weight.", "The d shells of La and Pu are wide enough to take in part of the neighbours' states, so their weight in the filled states can be too high.", "The f shell of La is empty in the free atom, so its count is mixed in from other states, and its weight in the filled states depends much on the projection.", "The remaining notes are on the crystal's structure and ground state.", "With spin–orbit coupling a gap in r²SCAN+U is usually too narrow, so it needn't be nearer the real one than the gap without.", "r²SCAN+U can choose the wrong magnetic order, or give one to a crystal that really has none.", "With a U, an order of the f orbitals can distort a crystal far more than it really does."], "caution": "The crystal's structure or ground state is in some doubt; see the notes after the results.", "structure": {"cell": {"a": 12.471, "b": 3.907, "c": 5.505, "beta": 113.83}, "sites": [["La", "2a", 0, 0, 0], ["Pu", "2a", 0.3289, 0, 0.3194], ["Pu", "2a", 0.6654, 0, 0.6591], ["O", "2a", 0.1694, 0, 0.4219], ["O", "2a", 0.1765, 0, 0.8956], ["O", "2a", 0.4987, 0, 0.255], ["O", "2a", 0.5103, 0, 0.7256], ["O", "2a", 0.8197, 0, 0.5754], ["O", "2a", 0.8207, 0, 0.0888]], "relaxed_in": "r²SCAN+U (U = 1 eV on Pu)", "starting_structure": "a calculated one, made by putting other elements into a structure from the Materials Project or the Crystallography Open Database and relaxing it with the learned potential PET-OMat"}, "values": {"filled_shells": {"La 5d": {"electrons_per_atom": 1.1, "centre_eV": -2.99, "lower_mark_eV": -4.3, "upper_mark_eV": -1.3}, "La 4f": {"electrons_per_atom": 0.2, "centre_eV": -1.8, "lower_mark_eV": -3.5, "upper_mark_eV": -0.7}, "Pu 6d": {"electrons_per_atom": 1.3, "centre_eV": -3.48, "lower_mark_eV": -4.4, "upper_mark_eV": -1.8}, "Pu 5f": {"electrons_per_atom": 4.7, "centre_eV": -1.6, "lower_mark_eV": -3.2, "upper_mark_eV": -0.4}, "O 2p": {"electrons_per_atom": 4.6, "centre_eV": -2.44, "lower_mark_eV": -4.1, "upper_mark_eV": -0.9}}, "shares_within_0.3_eV_of_the_valence_band_top_percent": {"Pu 5f": 48, "O 2p": 46, "Pu 6d": 1, "La 4f": 1, "La 5d": 1, "the rest": 4}, "shares_within_0.3_eV_of_the_conduction_band_bottom_percent": {"Pu 5f": 66, "O 2p": 27, "Pu 6d": 2, "La 5d": 1, "La 4f": 1, "the rest": 4}, "shares_of_the_highest_filled_state_percent": {"O 2p": 48, "Pu 5f": 46, "La 4f": 1, "Pu 6d": 1, "the rest": 4}, "shares_of_the_lowest_empty_state_percent": {"Pu 5f": 69, "O 2p": 22, "Pu 6d": 2, "La 5d": 2, "the rest": 4}, "other_spins_edge_below_the_valence_band_top_eV": 0.72, "other_spins_edge_above_the_conduction_band_bottom_eV": 1.38, "top_and_bottom_have_opposite_spins": false}, "ground_state": {"method": "r²SCAN+U", "program": "dft", "energy_above_hull_meV_per_atom": 35, "magnetic_order": "ferromagnetic"}, "notes_on_the_results": {"notes": ["The remaining notes are on the crystal's structure and ground state.", "The crystal's relaxation began in space group Immm with 9 atoms in the primitive cell, and didn't keep that symmetry.", "The ground state's moments on plutonium are the spins alone, without the orbital moments that spin–orbit coupling brings. The real moments on plutonium, and their order, may be quite different, or they may vanish.", "The electrons with a U may settle in several states, and this is the lowest that a search found in this cell."]}, "run_times": {"this_property": ["r²SCAN+U single point with density of states (9 atoms, 384 k-points, 2,475-point k-mesh for the density of states, spin-polarised): 2.4 min on 16 vCPUs (Intel Xeon)."]}}